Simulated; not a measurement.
{"formula": "CsB3O5", "space_group": "P2_12_12_1", "property": "Pockels effect", "method": {"name": "r²SCAN perturbation theory for χ⁽²⁾, the Raman tensors, the Born charges and the vibrations at Γ, in a clamped cell at 0 K and at low optical frequency", "program": "The DFT code, with our own scripts for combining those by Veithen, Gonze and Ghosez's formula", "known_error": "In our tests on ten bulk crystals with gaps over 1.5 eV in r²SCAN, a main entry was typically 16% from the measured one and 0.6 to 1.3 times it, but three or four times off against films of AlN and GaN, and other entries were rougher."}, "notes": ["r is in Voigt's notation, with x, y and z along a, b and c. Symmetry gives the entries that aren't listed, and all change sign in the inverted crystal.", "Each largest value is over all polarisations of the light and directions of the field. The field's sense, which isn't given, is the one that makes r positive, and its parts' signs follow that.", "A field E changes the refractive index n by −n³rE/2.", "The remaining notes are on the crystal's structure and ground state.", "The gap in r²SCAN is typically 20 to 30% too narrow, by our tests."], "values": {"largest_r_pm_per_V": 1.85, "largest_n3r_pm_per_V": 7.05, "largest_n3r_over_the_permittivity_along_the_field_pm_per_V": 1.23, "of_the_largest_r": {"light_polarised": "at θ = 55° from z and φ = 46° from x", "field": "at θ = 54° from z and φ = 43° from x", "electrons_part_pm_per_V": 0.89, "ions_part_pm_per_V": 0.96, "clamped_permittivity_along_the_field": 5.82, "vibrations_that_give_most": [{"frequency_cm-1": 79, "part_pm_per_V": 0.42, "kinetic_energy": "55% on O, 31% on Cs and 14% on B"}, {"frequency_cm-1": 80, "part_pm_per_V": 0.18, "kinetic_energy": "79% on Cs and 15% on O"}]}, "of_the_largest_n3r_over_the_permittivity": {"light_polarised": "at θ = 53° from z and φ = 54° from x", "field": "at θ = 64° from z and φ = 28° from x", "refractive_index": 1.563, "r_pm_per_V": 1.81, "electrons_part_pm_per_V": 0.87, "ions_part_pm_per_V": 0.94, "clamped_permittivity_along_the_field": 5.6, "vibrations_that_give_most": [{"frequency_cm-1": 79, "part_pm_per_V": 0.65, "kinetic_energy": "55% on O, 31% on Cs and 14% on B"}, {"frequency_cm-1": 101, "part_pm_per_V": -0.21, "kinetic_energy": "69% on O, 18% on Cs and 13% on B"}]}, "r_pm_per_V": {"r41": 1.62, "r63": 1.61, "r52": 1.57}, "electrons_parts_pm_per_V": {"r41": 0.77, "r63": 0.75, "r52": 0.8}, "ions_parts_pm_per_V": {"r41": 0.86, "r63": 0.85, "r52": 0.77}, "refractive_indices_for_light_polarised": {"along a": 1.557, "along b": 1.586, "along c": 1.543}}, "structure": {"cell": {"a": 6.047, "b": 8.48, "c": 9.599}, "sites": [["Cs", "4a", 0.0072, 0.2359, 0.1326], ["B", "4a", 0.0306, 0.9255, 0.8038], ["B", "4a", 0.071, 0.1472, 0.6445], ["B", "4a", 0.2364, 0.6275, 0.033], ["O", "4a", 0.0447, 0.7697, 0.7745], ["O", "4a", 0.0891, 0.5619, 0.944], ["O", "4a", 0.1277, 0.4804, 0.6026], ["O", "4a", 0.1682, 0.03, 0.7387], ["O", "4a", 0.2502, 0.2159, 0.5608]], "relaxed_in": "r²SCAN", "starting_structure": "a measured one from the Crystallography Open Database"}, "ground_state": {"method": "r²SCAN", "program": "dft", "energy_above_hull_meV_per_atom": 0, "magnetic_order": "none"}, "notes_on_the_results": {"notes": ["The electrons' response keeps r²SCAN's own gap, which is about 6.1 eV on its k-mesh, though a mesh can miss the band edges. The cell is clamped, as above its acoustic resonances, so the part that a piezoelectric strain adds is left out.", "The product n³r is largest for about the same light and field as r."]}, "run_times": {"this_property": ["r²SCAN DFPT Raman tensors and χ⁽²⁾ with their ground state (36 atoms, 12 k-points, 36-point k-mesh for the density and further k-points of its own for the field's response): 77 s on 16 vCPUs (AMD EPYC).", "r²SCAN DFPT Γ-point phonons, permittivity and Born charges with their ground state (36 atoms, 24 k-points, further k-points of its own for the field's response): 73 s on 16 vCPUs (AMD EPYC).", "Together these used 40 vCPU-minutes."]}}